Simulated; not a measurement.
{"formula": "SrHf(BO3)2", "space_group": "R-3", "property": "surface energy and band edges", "of": {"face": "(1 0 -1 4)", "termination": "O, with O at 0.40 Å and SrHfB2O2 at 1.00 Å beneath it as cut"}, "method": {"name": "r²SCAN on a slab, with HSE06 for the band edges that are marked so", "program": "dft", "known_error": "In our tests on ten faces, ionisation energies were on average 0.4 eV off in HSE06 and 0.8 in r²SCAN, and up to 1.1 and 1.7 too low (MgO), and seven faces' affinities 0.3 and 0.4 eV off on average, and up to 0.9 and 1.2; the surface energy is untested."}, "notes": ["The band edges are the crystal's own, and leave out the face's states in the gap.", "The cut breaks 5.0 Hf–O (2.08 Å) and 5.0 Sr–O (2.57 Å) bonds per nm², for the two new faces together.", "The slab is bare and stoichiometric. A learned potential (PET-OMat) chose its cut and starting positions, from which r²SCAN relaxed it, with its middle held. A reconstruction may have been missed.", "The values leave out spin–orbit coupling.", "The remaining notes are on the crystal's structure and ground state.", "The gap in r²SCAN is typically 20 to 30% too narrow, by our tests."], "caution": "Some of these results are doubtful; see the notes after them.", "structure": {"cell": {"a": 5.033, "c": 16.597}, "sites": [["Sr", "3a", 0, 0, 0], ["Hf", "3b", 0, 0, 0.5], ["B", "6c", 0, 0, 0.2395], ["O", "18f", 0.0361, 0.4272, 0.9075]], "relaxed_in": "r²SCAN", "starting_structure": "a calculated one, made by putting other elements into a structure from the Materials Project or the Crystallography Open Database and relaxing it with the learned potential PET-OMat", "slab": {"atoms": 60, "thickness_A": 18.0, "surface_cell": {"a": 5.03, "b": 8.02, "gamma": 90.0}}}, "values": {"surface_energy_J_per_m2": 0.9, "ionisation_energy_eV": 7.0, "electron_affinity_eV": 1.13, "ionisation_energy_hse06_eV": 7.84, "electron_affinity_hse06_eV": 0.75, "gap_at_face_eV": 4.78, "filled_surface_states_above_valence_top_eV": 0.82, "empty_surface_states_below_conduction_bottom_eV": 0.26, "tensile_surface_stress_averaged_over_directions_N_per_m": 1.4, "outer_atoms_move_out_from_slab_middle_A": {"O": -0.32}}, "ground_state": {"method": "r²SCAN", "program": "dft", "energy_above_hull_meV_per_atom": 0, "magnetic_order": "none"}, "notes_on_the_results": {"notes": ["The lowest of the face's empty states lies only 1.40 eV under the vacuum level, and so may reach well outside the face."]}, "run_times": {"this_property": ["The learned potential PET-OMat, first guess at the structure, which DFT may not use (10 atoms): 8 s on 4 vCPUs (Intel Xeon).", "The learned potential PET-OMat, screening and relaxations of candidate slabs, 3 runs (at most 128 atoms): from 1.9 min (1 face) to 8.7 min (13 faces) on 16 vCPUs, summing to 13 min.", "r²SCAN relaxation in a fixed cell (30 atoms, 12 k-points, cell with vacuum, 6 steps): 35 s on 4 vCPUs (Intel Xeon 6975P-C).", "r²SCAN relaxation in a fixed cell, 5 runs (cell with vacuum): from 23 s (50 atoms, 12 k-points, 9 steps) to 45 s (80 atoms, 8 k-points, 5 steps) on 16 vCPUs (AMD EPYC), summing to 2.9 min.", "r²SCAN single point, 6 runs: from 6 s (10 atoms, 96 k-points) to 44 s (30 atoms, 16 k-points, cell with vacuum) on 4 vCPUs, summing to 2.1 min.", "r²SCAN single point, 6 runs (cell with vacuum): from 10 s (40 atoms, 12 k-points) to 38 s (80 atoms, 12 k-points) on 16 vCPUs (AMD EPYC), summing to 2.1 min.", "r²SCAN single point with band energies, 3 runs (bands at 29 k-points, cell with vacuum): from 32 s (50 atoms, 16 k-points) to 74 s (80 atoms, 12 k-points) on 16 vCPUs (AMD EPYC), summing to 2.7 min.", "r²SCAN single point with band energies, 2 runs (10 atoms, bands at 1 k-point): 4 s (50 k-points) and 5 s (4×4×4 k-mesh) on 4 vCPUs (AMD EPYC).", "HSE06 single point with band energies (10 atoms, 50 k-points, bands at 1 k-point): 9 s on 16 vCPUs (AMD EPYC).", "HSE06 single point, 3 runs (6 k-points, cell with vacuum): from 34 s (30 atoms) to 74 s (60 atoms) on 16 vCPUs (AMD EPYC), summing to 2.7 min.", "Together these used 6.4 vCPU-hours.", "These runs were for 3 cuts of its faces together."]}}